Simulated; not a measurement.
{"formula": "Ba8PtAgAu2", "space_group": "P2/m", "property": "Bader charges", "method": {"name": "r²SCAN, with Bader's analysis of the density", "program": "our DFT code", "known_error": "In our tests on over 100 crystals, our DFT code's and VASP's mean charges of an element differed by 0.01 e in the median, and by about 0.3 e at most, in perchlorates, where our DFT code's match a calculation with all the electrons."}, "notes": ["A Bader charge is not an oxidation state: in a salt it's usually smaller, and in an alloy it also counts how the atoms share the space.", "Our own script averages the atoms' charges, and gives any maximum of the density on a bond between two like atoms of a non-metal or metalloid to those atoms.", "Electrons between the atoms, as in an electride, count as an atom's unless the density has a maximum there.", "The values leave out spin–orbit coupling."], "values": {"mean_charges_e": {"Ba": 0.92, "Pt": -2.04, "Ag": -1.65, "Au": -1.83}, "mean_basin_volumes_Å3": {"Ba": 45.0, "Pt": 50.8, "Ag": 57.6, "Au": 56.7}}, "structure": {"cell": {"a": 7.675, "b": 9.661, "c": 7.844, "beta": 90.14}, "sites": [["Ba", "2m", 0.2725, 0, 0.6926], ["Ba", "2n", 0.2854, 0.5, 0.6768], ["Ba", "4o", 0.2157, 0.2353, 0.1808], ["Pt", "1a", 0, 0, 0], ["Ag", "1b", 0, 0.5, 0], ["Au", "2l", 0.5, 0.2458, 0.5]], "relaxed_in": "r²SCAN", "starting_structure": "a calculated one from the Alexandria database"}, "ground_state": {"method": "r²SCAN", "program": "our DFT code", "energy_above_hull_meV_per_atom": 16, "magnetic_order": "none"}, "run_times": {"this_property": ["Our DFT code, r²SCAN single point with Bader charges (12 atoms, 150 k-points): 23 s on 16 vCPUs (AMD EPYC)."]}}